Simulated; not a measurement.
{"formula": "AgZn2InTe4", "space_group": "I-42m", "property": "self-trapping of a carrier as a small polaron", "of": {"carrier": "electron"}, "method": {"name": "r²SCAN+rVV10 supercell at one k-point, searched from several distortions in PBEsol, with the carrier's self-interaction avoided by taking its energy from an orbital of the distorted, neutral cell and its forces from a run with a twentieth of it, and corrected for the cell's size", "program": "VASP 6.6.1, with our DFT code for the permittivities, and pydefect 0.10.1 for the correction", "known_error": "In 34 cases in oxides and halides, of which only three were free holes, it agreed with measurement on whether a carrier traps itself."}, "notes": ["A starting distortion around a single atom was calculated for In, and for no other element.", "The values leave out spin–orbit coupling.", "The remaining notes are on the crystal's structure and ground state.", "r²SCAN+rVV10 puts Cu's and Ag's filled d levels too high, so such a compound's gap is typically 0.6 to 1.1 eV too narrow, and can close.", "With spin–orbit coupling a gap in r²SCAN+rVV10 is usually too narrow, so it needn't be nearer the real one than the gap without."], "structure": {"cell": {"a": 6.259, "c": 12.526}, "sites": [["Ag", "2a", 0, 0, 0], ["Zn", "4d", 0, 0.5, 0.25], ["In", "2b", 0, 0, 0.5], ["Te", "8i", 0.2472, 0.2472, 0.1335]], "relaxed_in": "r²SCAN+rVV10", "starting_structure": "a calculated one from the Materials Project"}, "values": {"trapping_energy_eV": 0.0}, "ground_state": {"method": "r²SCAN+rVV10", "program": "our DFT code", "energy_above_hull_meV_per_atom": 10, "magnetic_order": "none"}, "notes_on_the_results": {"notes": ["The supercell has 48 atoms, and its images lie 11.7 Å apart. In that cell, at one mean-value k-point, away from Γ, VASP relaxed one starting distortion with PBEsol, in which it never bound the electron, and then that one with r²SCAN+rVV10. In r²SCAN+rVV10, at that k-point, the undistorted cell's lowest empty orbital is 47% on Te, 30% on In, 17% on Zn and 6% on Ag, counting only what lies within spheres about the atoms, which would miss much of it if it is s-like.", "No self-trapped electron was found. Held on a single In (one with 4 Te neighbours), it costs 0.63 eV more than a free electron at the conduction-band bottom, and is on the verge of spreading out. So the trapping energy is given as 0. A large polaron, wider than the cell, isn't ruled out."]}, "run_times": {"this_property": ["Our DFT code, r²SCAN single point, 2 runs (8 atoms): 7 s (36 k-points) and 28 s (147 k-points) on 4 vCPUs.", "Our DFT code, r²SCAN single point with band energies, 2 runs (8 atoms, 36 k-points): 11 s (bands at 10 k-points) and 14 s (bands at 39 k-points) on 4 vCPUs (Intel Xeon 6975P-C).", "Our DFT code, r²SCAN DFPT Γ-point phonons, permittivity and Born charges with their ground state (8 atoms, 5×5×5 k-mesh, 7×7×7 k-mesh for the density and further k-points of its own for the field's response): 1.7 min on 16 vCPUs (AMD EPYC).", "pydefect, finite-size charge corrections, 2 runs: 2 to 5 s each on 4 vCPUs (AMD EPYC)."]}}